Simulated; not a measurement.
{"formula": "SrLa2Co3O9", "space_group": "P-1", "property": "plasma frequency and Fermi velocity", "method": {"name": "r²SCAN+U (U = 2.3 eV on Co)", "program": "The DFT code and BoltzTraP2 26.3.1", "known_error": "In our tests on 28 metals, its plasma frequencies missed the measured ones by 13% in the median and were mostly too high, most of all in the magnets Fe and FeSn, at 1.7 and 2.6 times the measured."}, "notes": ["BoltzTraP2 interpolated the bands from 1837 irreducible k-points. The sums over the Fermi surface are at 300 K, without spin–orbit coupling. The plasma frequency is Drude's, unscreened. All electrons are taken to have one mean free path λ, which isn't calculated. Correlations that make electrons heavier are left out.", "These figures depend on the U, and this method can leave a real Mott insulator metallic.", "These are the figures of the magnetic order that is given, and can change much with that order.", "The remaining notes are on the crystal's structure and ground state.", "The crystal's structure is within 0.1 Å of space group P-3.", "r²SCAN+U can choose the wrong magnetic order, or give one to a crystal that really has none."], "caution": "The crystal's structure or ground state is in some doubt; see the notes after the results.", "structure": {"cell": {"a": 5.424, "b": 5.418, "c": 6.639, "alpha": 90.15, "beta": 90.05, "gamma": 59.94}, "sites": [["Sr", "1a", 0, 0, 0], ["La", "2i", 0.3335, 0.3328, 0.67], ["Co", "1b", 0, 0, 0.5], ["Co", "2i", 0.3331, 0.3336, 0.1662], ["O", "1c", 0, 0.5, 0], ["O", "1d", 0.5, 0, 0], ["O", "1e", 0.5, 0.5, 0], ["O", "2i", 0.1464, 0.6604, 0.3426], ["O", "2i", 0.191, 0.1438, 0.3389], ["O", "2i", 0.3379, 0.8127, 0.6593]], "relaxed_in": "r²SCAN+U (U = 2.3 eV on Co)", "starting_structure": "a calculated one from the Alexandria database"}, "values": {"plasma_frequency_eV": 2.78, "rms_fermi_velocity_1e5_m_per_s": 6.85, "resistivity_times_mean_free_path_1e-16_ohm_m2": 47.6, "lowest_plasma_frequency_eV": 2.61, "highest_plasma_frequency_eV": 2.87, "resistivity_times_mean_free_path_along_best_axis_1e-16_ohm_m2": 44.5, "resistivity_times_mean_free_path_along_worst_axis_1e-16_ohm_m2": 54.5, "spin_polarisation_of_current_percent": 100}, "ground_state": {"method": "r²SCAN+U", "program": "dft", "energy_above_hull_meV_per_atom": 21, "magnetic_order": "ferromagnetic"}, "notes_on_the_results": {"notes": ["The plasma frequency is 2.87 eV at 6° from the normal to the ac plane, 2.86 at 6° from a and 2.61 at 3° from the normal to the ab plane, with a root mean square of 2.78.", "The resistivity times λ is 44.5 × 10⁻¹⁶ Ω m² at 18° from the normal to the ac plane, 45.1 at 18° from a and 54.5 at 4° from c, with a harmonic mean of 47.6.", "The mean plasma frequency is 2.78 eV for the majority spin and 0.00 eV for the minority spin, which add in squares. In these sums the two spins have 0.07 and 0.00 states per eV and atom. With one relaxation time, the current's spin polarisation is 100%, in favour of the majority spin.", "The remaining notes are on the crystal's structure and ground state.", "Another structure of this formula, one from the Materials Project in space group P-1, lies 9 meV per atom below the crystal.", "The crystal comes out as a metal with its U, which suits insulators: a U favours moments, and an order of charges or orbitals that would open a gap can be missed."]}, "run_times": {"this_property": ["r²SCAN+U single point with band energies, 9 runs (15 atoms, 540 k-points, spin-polarised): from 44 s (bands at 460 k-points) to 1.9 min (bands at 459 k-points) on 16 vCPUs, summing to 11 min.", "BoltzTraP2, band interpolation and Boltzmann transport, 3 runs (15 atoms, 7 bands): from 8 s (253 irreducible k-points) to 15 s (1,837 irreducible k-points) on 4 vCPUs (Intel Xeon), summing to 33 s.", "Together these used 2.9 vCPU-hours."]}}